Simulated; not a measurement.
{"formula": "FeSn2F6", "space_group": "P-1", "property": "a calculation that gave no result", "of": {"calculation": "the peeling of one layer"}, "method": {"name": "the peeling of one layer, for the crystal as relaxed in r²SCAN+U+rVV10 (U = 2.5 eV on Fe)", "program": "The DFT code for the ground state"}, "notes": ["Those differ slightly, which adds to the error of any difference between the runs, and can by itself fail a check.", "The remaining notes are on the crystal's structure and ground state.", "In our tests on five chlorides and bromides, the gap in r²SCAN with a U was up to 1.5 eV too narrow. We have tested no fluoride, whose gap may be several eV too narrow.", "r²SCAN+U+rVV10 can choose the wrong magnetic order, or give one to a crystal that really has none."], "structure": {"cell": {"a": 4.205, "b": 5.938, "c": 5.981, "alpha": 61.4, "beta": 90.04, "gamma": 89.73}, "sites": [["Fe", "1a", 0, 0, 0], ["Sn", "2i", 0.1612, 0.3372, 0.3306], ["F", "2i", 0.2021, 0.3699, 0.8879], ["F", "2i", 0.2054, 0.8896, 0.7634], ["F", "2i", 0.2007, 0.7378, 0.3666]], "relaxed_in": "r²SCAN+U+rVV10 (U = 2.5 eV on Fe)", "starting_structure": "a calculated one from the Alexandria database"}, "ground_state": {"method": "r²SCAN+U+rVV10", "program": "dft", "energy_above_hull_meV_per_atom": 81, "magnetic_order": "antiferromagnetic"}, "notes_on_the_results": {"notes": ["One of the crystal's layers was to be taken out into vacuum, but its electrons with a U went into other orbitals than they fill in the crystal.", "The remaining notes are on the crystal's structure and ground state.", "Another structure of this formula, one from Alexandria in space group P2_1/c, lies 34 meV per atom below the crystal."]}, "run_times": {"this_calculation": ["r²SCAN+U+rVV10 single point, 2 runs (18 atoms, spin-polarised): 22 s (84 k-points) and 48 s (12 k-points, cell with vacuum) on 16 vCPUs (AMD EPYC).", "r²SCAN+U+rVV10 relaxation in a fixed cell, 2 runs (18 atoms, 12 k-points, spin-polarised, cell with vacuum): 55 s (4 steps) and 66 s (6 steps) on 16 vCPUs (AMD EPYC).", "r²SCAN+U+rVV10 relaxation in a fixed cell, 2 runs (18 atoms, 12 k-points, spin-polarised, cell with vacuum): 14 min (6 steps) and 15 min (7 steps) on 16 vCPUs (AMD EPYC).", "Together these used 8.6 vCPU-hours."]}}